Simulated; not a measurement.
{"formula": "KTlUBr6", "space_group": "P-31c", "property": "effective masses", "method": {"name": "r²SCAN+U without spin–orbit coupling or phonons, as the bare bands' conductivity masses, averaged over each edge's carriers at 300 K", "program": "The DFT code and BoltzTraP2 26.3.1"}, "notes": ["A carrier's mass is the harmonic mean over directions.", "The distance to the next band is the least at one k-point, among the states within 0.1 eV of the edge.", "A density-of-states mass is that of one band with both spins which would hold as many carriers.", "The moments are held in their order, which a real crystal may have lost at 300 K. Another order, even of nearly the same energy, can halve or double a heavy mass.", "Values are capped at 50 mₑ. A heavier mass is only rough, and the interpolation's noise can make it far too light.", "These masses can depend strongly on the U, and with the same U two codes differed by a quarter in one of our tests. Real carriers in such a crystal may hop as small polarons, which are left out.", "In reality an actinide's 5f bands are much changed by spin–orbit coupling and by correlation, which are left out, so the figures for any edge that is made of them are only a rough guide.", "Coordinates of k are in the reciprocal axes of the conventional cell.", "The remaining notes are on the crystal's structure and ground state.", "The ground state's moments on uranium are the spins alone, without the orbital moments that spin–orbit coupling brings. The real moments on uranium, and their order, may be quite different, or they may vanish.", "In our tests on UO₂, CeO₂ and CeF₃, the gap in r²SCAN+U was about 1 to 3 eV too narrow (against the measured gaps in Chen and Kaltsoyannis, J. Phys. Chem. C 126, 11426, 2022; Lukens et al., Chemical Science, 2023; and Itoh et al., Journal of Luminescence, 2009).", "With spin–orbit coupling a gap in r²SCAN+U is usually too narrow, so it needn't be nearer the real one than the gap without.", "r²SCAN+U can choose the wrong magnetic order, or give one to a crystal that really has none."], "caution": "Some of these results are doubtful; see the notes after them.", "structure": {"cell": {"a": 8.024, "c": 13.101}, "sites": [["K", "2b", 0, 0, 0], ["Tl", "2c", "1/3", "2/3", 0.25], ["U", "2d", "2/3", "1/3", 0.25], ["Br", "12i", 0.049, 0.383, 0.6263]], "relaxed_in": "r²SCAN+U (U = 1 eV on uranium)", "starting_structure": "a calculated one from the Alexandria database"}, "values": {"electron_mass_mₑ": "over 50", "electron_masses_by_direction_mₑ": {"in the ab plane": "over 50", "along c": "over 50"}, "electron_density_of_states_mass_mₑ": 15, "effective_density_of_conduction_states_at_300_K_per_cm3": 1.5e+21, "conduction_bottom_at": "near k = (0.33, 0.33, 0.01)", "distance_to_the_next_conduction_band_of_its_spin_eV": 0.0, "distance_to_the_conduction_bottom_of_the_other_spin_eV": 0.98, "hole_mass_mₑ": 6.9, "hole_masses_by_direction_mₑ": {"in the ab plane": 4.8, "along c": "over 50"}, "hole_density_of_states_mass_mₑ": 4.3, "effective_density_of_valence_states_at_300_K_per_cm3": 2.3e+20, "valence_top_at": "Γ", "distance_to_the_next_valence_band_of_its_spin_eV": 0.0, "distance_to_the_valence_top_of_the_other_spin_eV": 0.64}, "ground_state": {"method": "r²SCAN+U", "program": "dft", "energy_above_hull_meV_per_atom": 26, "magnetic_order": "ferromagnetic", "kind_of_order_is_decided_in_this_method": false}, "notes_on_the_results": {"notes": ["Electrons, whose edge lies at a point near k = (0.33, 0.33, 0.01): 120 mₑ in the ab plane and 55 along c, with a harmonic mean of 84. Their density-of-states mass, that of one band with both spins which would hold as many carriers as all their valleys do, is 15.3 mₑ. At the edge's own wavevector, the next band of its spin lies 0.03 eV higher. Among the states within 0.1 eV of the edge, that vertical distance falls to zero. The other spin's edge lies about 0.98 eV higher.", "Holes, whose edge lies at Γ: 4.77 mₑ in the ab plane and 56 along c, with a harmonic mean of 6.86. Their density-of-states mass, that of one band with both spins which would hold as many carriers as all their valleys do, is 4.35 mₑ. At the edge's own wavevector, the next band of its spin lies 0.04 eV lower. Among the states within 0.1 eV of the edge, that vertical distance falls to zero. The other spin's edge lies about 0.64 eV lower.", "The gap of these bands, 1.69 eV, is well under HSE06's, 2.95, so their edges may be other states than the real ones, or have other shapes.", "The interpolation failed our checks on a uniform k-mesh of 81 points, so these masses are from one of 320, with any finer points near the band edges.", "A check of the slopes at some points suggests that the interpolation makes the electrons about 8% too heavy.", "The remaining notes are on the crystal's structure and ground state.", "The magnetic order is undecided, since the lowest states are too close to rank with confidence. The spins lie 8.0 Å or more apart and hardly couple, so they would be paramagnetic at all but the lowest temperatures."], "on_the_method": {"known_error": "We have no test on magnets or on bands as narrow as its electrons' and holes', whose masses depend strongly on the functional and the U, and whose real carriers often hop as small polarons."}}, "run_times": {"this_property": ["r²SCAN+U single point with band energies, 10 runs (18 atoms, 75 k-points, spin-polarised): from 29 s (bands at 1 k-point) to 5.1 min (bands at 320 k-points) on 16 vCPUs (Intel Xeon), summing to 23 min.", "BoltzTraP2, band interpolation and Boltzmann transport, 2 runs (18 atoms, 8 bands): 4 s (43 irreducible k-points) and 5 s (173 irreducible k-points) on 4 vCPUs (AMD EPYC).", "Together these used 6.2 vCPU-hours."]}}